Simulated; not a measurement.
{"film": "amorphous In–Sn–Zn oxide (In:Sn:Zn = 3:1:2)", "defect": "one added H", "series": "Added H atoms in amorphous In–Sn–Zn oxide (In:Sn:Zn = 3:1:2), from site to site", "method": "Plane-wave PAW DFT in our DFT code, at the one k-point (¼, ¼, ¼) and at the film's own fixed lattice. r²SCAN found the structures, with the middle of a smooth cutoff at 330 eV in the searches and then at 540 eV. HSE06, DD-PBE0 and HISS are single points at those structures, at 510 eV. DD-PBE0 has 1/ε∞ = 0.251 of exact exchange, by the film's calculated ε∞, and HISS is a double range-separated hybrid. An even number of electrons was relaxed without spin, and then tested for a lower magnetic state in r²SCAN, but in the hybrids only at saddles with a narrow gap. \"HSE06, relaxed\" is no single point, but has each structure converged again in HSE06. At each charge DFT relaxed starting structures about the site, and for a full shell that stayed there a learned potential proposed more. The lowest form at the site was taken, which needn't be the lowest in the cell. Where hops were searched, it then settled, step by step, into any lower minimum that it reaches with its electrons kept, either over less than 0.2 eV or, if that minimum is no hop away, by a way no higher than its lowest hop. Values are for the settled form unless they say otherwise. H was searched throughout one sphere, of radius 3.5 Å about an O, so its forms lie at different places. At +1 it's a hydroxyl. At −1 it was searched as H⁻ on metal, and separately as a hydroxyl beside two electrons that metals trap within 4.2 Å of the H, and a level takes the lower of those in each method unless it says otherwise. That second search mostly began by drawing two metals together as the O between them made way, or by making room for a lone pair on any Sn, Sb or Ge. It had no learned potential, hops or settling, so how fast its form arises is unknown, and charge 0 wasn't started from it. A hop moves an O or H by over 1.5 Å to another site, or changes what an H is bonded to. It keeps any trapped electrons at every minimum and saddle on its way, and in r²SCAN has a barrier back of at least 0.15 eV. Its barrier is r²SCAN's highest saddle over the start, with no zero-point energy or correction for images. Where it has several, those within 0.1 eV of that one were tested too, and some lower ones, as where its prefactor is large. Its rate adds the waiting time over any of them that lengthens the wait by a quarter or more in some method. An untested one may still be the slowest. A rate is along that one way, and counts no time in any minimum but the start. A hop's end may fall further. A single hop may be undone, so these aren't the activation energies of diffusion. Climbing-image nudged elastic bands (NEBs) ran towards the likeliest neighbouring minima. A saddle was sought at each hump, and any that converged was relaxed down both sides, until saddles, or NEBs with no hump, joined the two ends, or a few rounds had run. The lowest hops found are given, with each sort of end in turn. Rates are from harmonic transition-state theory with quantum modes and no thermal expansion, times Skodje and Truhlar's tunnelling factor for a parabolic barrier. A prefactor is one saddle's rate divided by exp(−barrier/kT), so it includes the zero-point energy, which the barrier leaves out. Every method's rate has r²SCAN's prefactor, in which any other mode within 15 cm⁻¹ of zero counts as 15. The modes are the whole cell's, at the lower cutoff. Structures and charges are r²SCAN's. A metal counts as bonded to O and to H within 2.65 and 2.45 Å for In, 2.6 and 2.35 Å for Sn and 2.5 and 2.25 Å for Zn. A bond to O is broken or made if it passes that by 0.15 Å on both sides. Coordinates are in Å from the O, the vacant site, the H or the middle of two H.", "film's_making": "The film is modelled by 6 cubic and periodic cells of 145 atoms, with no surface and no hydrogen of their own. They're fully oxidised (In at +3, Sn at +4, Zn at +2), so no cation dopes them, and they have no carriers. A learned potential cooled each from a melt, at 30 K/ps from 1,900 to 700 K, at no pressure. Its cations began mixed at random, and cells so small can't show whether they would separate. r²SCAN relaxed the cells to zero pressure, though a cube keeps a shear stress, mostly of 1 to 2 GPa, and aged them: it put a vacancy (neutral, and +2) or a proton at each O, or a hydride beside each metal atom, relaxed, undid that and relaxed again, and kept forms that were over 0.04 eV lower with no O–O or metal–metal bond. A wider search can still find lower ones. A sputtered or ALD film isn't made so, and its structure may differ.", "known_errors": "A random sample of defects was repeated, across some tens of amorphous oxides of In or Sn with various other cations. At the same structures, 55 r²SCAN barriers differed in VASP by 0.04 eV (root mean square; 5% of their mean). Against the RPA at the same structures, 227 barriers differed by 14% of their mean in r²SCAN, 8% in HSE06, 7% in DD-PBE0 and 18% in HISS (root mean squares). On average r²SCAN's were 7% lower, and HISS's 7% higher. The following tests are of the same methods in amorphous In–Ga–Zn oxides, and not in this film. At 34 sites r²SCAN's search was repeated with twice the effort and another seed. Of their 50 lowest barriers, 37 stayed within 0.05 eV. The rest moved by a median of 24%, and three several-fold, mostly as the defect began in another form. At the full cutoff and with opposite finite differences, 12 hops' r²SCAN prefactors moved by 0.08 of a decade (root mean square; 20%), but the harmonic approximation itself wasn't tested. Converged again in cells eight times as large, in r²SCAN at the lower cutoff, 61 barriers moved by 0.10 eV (root mean square; 12% of their mean), and most where the defect rearranges the film widely. Nine more had saddles whose filled level lay over r²SCAN's conduction edge or within 0.3 eV of it, and at least four of those ionised. Even with their electrons kept at the defect, the nine fell by 25% on average (17% in HSE06 at those structures), and two by over 75%. ", "lab_check": "Nothing that this method gives for defects in this film has been checked against measurements. Against six measured amorphous oxides with Sn or Mg, HSE06's gaps were on average 31% too narrow, and HISS's and DD-PBE0's 12 and 15% off (root mean squares). What follows is of the same method in oxides of In, Ga and Zn alone. We found no measurement of single hops in a film, or of H⁻'s, so only H⁺'s long-range diffusion was tested. For H⁺ in crystalline In₂O₃, HSE06's diffusivity at 450 °C was 6 times the measured one, within our bar of 30 times, but its activation energy was 44% (0.21 eV) too high, which misses our bar of 25%. In amorphous InGaZnO₄, HSE06's diffusivity (a geometric mean of eight cells) was off from four measured ones by a factor of 12 (from the logarithms' root mean square), within the bar of 30, being about 12 times too low at 100 °C and 19 times too high at 400. Its activation energy was 54% (0.44 eV) over the slope through those four, which misses the bar of 25%, and the other methods' were 46 to 68% over. The search was widened after the first comparison, in which HSE06 had a factor of 14 and 61%. The four are from one study, by way of a later paper's figure, of films rich in H whose ratio we took to be 1:1:1, and don't lie on one line: deuterium's slope up to 200 °C is 0.89 eV, and H's from 300 °C is 1.29. In crystalline ZnO, where we set no bar as measured slopes disagree, HSE06's diffusivity at 300 °C was about 85 times two measured ones, which traps may lower. Models of films' anneals and transistors' drift that were built on like calculations have missed their tests against measurements.", "cell": {"atoms": "In30 Sn10 Zn20 O85", "side_Å": 12.26, "film's_density_g/cm³": 6.55}, "site": "cell 1, site 71, an O that was chosen at random, apart from its cell's others", "charges": [{"charge": "+1", "start": {"hydrogen_is": "a hydroxyl", "hydrogen": [{"nearest_O_Å": 0.985, "next_O_Å": 1.77, "between_those_O_Å": 2.56, "nearest_O's_metals": "In at 2.13 Å (5 O), Zn at 2.14 Å (6 O), In at 2.38 Å (6 O)", "Bader_charge_e": 0.61}]}, "search": "49 relaxations at neighbouring places, 49 NEBs and 56 saddles", "hops": [{"hop": "the proton moves to another O", "saddles_on_the_way": 1, "at_the_highest": "a rearrangement on the way", "H_moves_Å": [1.3], "film's_change": {"furthest_move": "O by 2.62 Å", "move_over_0.5_Å": "3 O, 1 Zn and 1 In", "bonds_broken": "2 In–O, 1 Sn–O and 3 Zn–O", "bonds_made": "2 In–O and 4 Zn–O"}, "saddle": {"its_unstable_mode_moves_most": "O", "hydrogen": [{"nearest_O_Å": 0.974, "next_O_Å": 2.22, "between_those_O_Å": 2.79, "nearest_O's_metals": "Zn at 2.04 Å (4 O), In at 2.17 Å (6 O), In at 2.22 Å (6 O)", "Bader_charge_e": 0.61}], "moving_O's_metals": "In at 2.09 Å (5 O), In at 2.18 Å (6 O), Zn at 2.33 Å (5 O), In at 2.34 Å (6 O)", "atoms_within_3.5_Å_of_the_moving_O_xyz": "O 0.00 0.00 0.00; In -1.62 -0.75 1.08; In 2.00 0.78 0.39; Zn -0.46 2.05 1.00; In -0.30 1.07 -2.06; O 0.84 2.23 -0.72; O -1.69 -2.13 -0.63; In 0.26 -2.46 -1.30; O 0.57 -0.92 -2.73; O 1.37 -2.65 0.44; O -1.57 0.97 2.39; O 1.26 1.87 2.09; O -2.48 1.34 -1.92; O 3.08 -0.35 -1.55", "imaginary_wavenumber_cm⁻¹": 118}, "end": {"hydrogen_is": "a hydroxyl", "hydrogen": [{"nearest_O_Å": 0.973, "next_O_Å": 2.48, "between_those_O_Å": 3.36, "nearest_O's_metals": "Zn at 2.05 Å (4 O), In at 2.13 Å (6 O), In at 2.24 Å (6 O)", "Bader_charge_e": 0.61}]}, "end_over_the_start_eV": {"r²SCAN": 0.02, "HSE06": 0.1, "DD-PBE0": 0.1, "HISS": 0.14, "HSE06, relaxed": 0.1}, "barrier_eV": {"r²SCAN": 0.99, "HSE06": 1.08, "DD-PBE0": 1.08, "HISS": 1.19, "HSE06, relaxed": 1.09}, "barrier's_range_across_methods": {"eV": 0.2, "percent_of_their_mean": 19}, "zero-point_change_eV": -0.04, "rates": {"100 °C": {"prefactor_THz": 31.0, "log10_of_the_rate_per_second": {"r²SCAN": 0.2, "HSE06": -1.1, "DD-PBE0": -1.2, "HISS": -2.6, "HSE06, relaxed": -1.2}, "range_in_decades": 2.7, "H's_rate_over_D's": 1.0}, "250 °C": {"prefactor_THz": 28.0, "log10_of_the_rate_per_second": {"r²SCAN": 4.0, "HSE06": 3.0, "DD-PBE0": 3.0, "HISS": 2.0, "HSE06, relaxed": 2.9}, "range_in_decades": 2.0, "H's_rate_over_D's": 1.0}, "400 °C": {"prefactor_THz": 28.0, "log10_of_the_rate_per_second": {"r²SCAN": 6.1, "HSE06": 5.3, "DD-PBE0": 5.3, "HISS": 4.5, "HSE06, relaxed": 5.3}, "range_in_decades": 1.5, "H's_rate_over_D's": 1.0}}}], "notes": ["The search ended while the defect was still finding lower forms, so few of this one's hops were tried."]}, {"charge": "−1", "start": {"hydrogen_is": "H on metal", "hydrogen": [{"nearest_O_Å": 2.482, "its_metals": "In at 1.84 Å (5 O), In at 2.30 Å (5 O)", "Bader_charge_e": -0.47}]}, "search": "22 relaxations at neighbouring places, 14 NEBs and 24 saddles", "ionising": "It can give electrons to the conduction band, as it becomes a hydroxyl. In r²SCAN the lowest such way found has its top 0.97 eV over the start. That is only an upper bound, and has no rate, since the band lies well over its true edge at this k-point. That way is lower than any hop that was found at this charge, so in r²SCAN it would probably ionise first.", "hops": [{"hop": "H moves among the metals", "saddles_on_the_way": 1, "H_moves_Å": [3.55], "film's_change": {"furthest_move": "O by 0.93 Å", "move_over_0.5_Å": "2 O and 1 Zn", "bonds_broken": "2 In–O", "bonds_made": "1 In–O"}, "saddle": {"its_unstable_mode_moves_most": "H", "hydrogen": [{"nearest_O_Å": 2.283, "its_metals": "In at 2.17 Å (6 O), In at 2.35 Å (6 O)", "Bader_charge_e": -0.38}], "atoms_within_3.5_Å_of_the_moving_H_xyz": "H 0.00 0.00 0.00; In 0.65 -0.32 2.05; O -1.20 0.79 1.77; In -0.77 0.24 -2.21; O 2.35 -0.49 0.23; O -1.98 -1.07 -1.02; Zn -2.49 -0.13 0.60; O 0.87 -1.54 -1.91; O 1.24 0.91 -2.57; O 0.24 3.02 0.04; In 1.63 -2.66 -0.14; O 0.71 -2.48 1.79; Sn 2.66 -0.37 -1.80; Zn -1.47 -2.88 -0.63", "imaginary_wavenumber_cm⁻¹": 535}, "end": {"hydrogen_is": "H on metal", "hydrogen": [{"nearest_O_Å": 2.284, "its_metals": "Zn at 1.78 Å (4 O), In at 2.07 Å (6 O), In at 2.33 Å (6 O)", "Bader_charge_e": -0.45}]}, "end_over_the_start_eV": {"r²SCAN": 0.73, "HSE06": 0.84, "DD-PBE0": 0.85, "HISS": 1.08, "HSE06, relaxed": 0.83}, "barrier_eV": {"r²SCAN": 1.55, "HSE06": 1.68, "DD-PBE0": 1.69, "HISS": 1.94, "HSE06, relaxed": 1.68}, "barrier's_range_across_methods": {"eV": 0.39, "percent_of_their_mean": 23}, "zero-point_change_eV": -0.1, "rates": {"100 °C": {"prefactor_THz": 130.0, "log10_of_the_rate_per_second": {"HSE06": -8.5, "DD-PBE0": -8.6, "HISS": -12.1, "HSE06, relaxed": -8.5}, "range_in_decades": 3.6, "H's_rate_over_D's": 2.0}, "250 °C": {"prefactor_THz": 75.0, "log10_of_the_rate_per_second": {"HSE06": -2.3, "DD-PBE0": -2.4, "HISS": -4.9, "HSE06, relaxed": -2.3}, "range_in_decades": 2.6, "H's_rate_over_D's": 1.7}, "400 °C": {"prefactor_THz": 58.0, "log10_of_the_rate_per_second": {"HSE06": 1.2, "DD-PBE0": 1.1, "HISS": -0.8, "HSE06, relaxed": 1.2}, "range_in_decades": 2.0, "H's_rate_over_D's": 1.5}}, "notes": ["At the saddle, in r²SCAN, the highest filled level lies over the conduction edge or within 0.3 eV of it, so in a larger cell the band may take its electrons."]}]}], "note_on_the_runs": "A run of rough relaxations has up to four, with the time of all and the steps of the longest.", "run_times": ["rough r²SCAN relaxations of a search, in our DFT code, 21 runs (146 atoms): 83 to 1,549 s each on 4 vCPUs (AMD EPYC, Intel Xeon).", "rough r²SCAN bands, with their saddles and descents, in our DFT code, 63 runs (146 atoms): 191 to 7,011 s each on 4 vCPUs (AMD EPYC, Intel Xeon).", "r²SCAN saddle search and single point, in our DFT code, 3 runs (146 atoms): 143 to 262 s each on 8 vCPUs (AMD EPYC, Intel Xeon).", "single points in HSE06, DD-PBE0, HISS, with the search for lower states, in our DFT code, 4 runs (146 atoms): 39 to 49 s each on one H100.", "HSE06 saddle search and single point, in our DFT code, 2 runs (146 atoms): 28 s each on one H100.", "r²SCAN relaxation and single point, in our DFT code, 2 runs (146 atoms): 142 to 187 s each on 8 vCPUs (AMD EPYC).", "HSE06 relaxation and single point, in our DFT code, 2 runs (146 atoms): 22 to 25 s each on one H100.", "the whole cell's rough r²SCAN force constants, by finite differences, in our DFT code, 5 runs (146 atoms): 137 to 180 s each on one H100.", "single points in r²SCAN, HSE06, DD-PBE0, HISS, with the search for lower states, in our DFT code, 2 runs (146 atoms): 47 to 48 s each on one H100."]}